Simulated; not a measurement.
{"series": "Wet etching by H₂O₂, as an oxidant, with 4 further water molecules: Si–SiH₃, with H or SiH₃ on the centre", "what_changes": "the number of SiH₃ groups on the centre", "about": "These values are gathered from the members' own records, and the series may have further members that aren't given here. A pair of members is compared in the methods that have both. The methods disagree on it if two put it in opposite orders, each by more than any stated margin, and it's otherwise too close to tell if one is within that margin. Signs are counted likewise. A percentage is null where the mean size is within the margin. Agreement between methods doesn't show that they're right.", "quantities": [{"quantity": "the free-energy barrier at 25 °C, in kJ/mol, as the largest rise from the separate reactants, their complex or an intermediate", "methods_and_checks": ["Each cluster is a free molecule, whose name gives the bond that breaks after a dash, or as atoms 1 and 2 of its SMILES, and one step's rate isn't a film's etch rate. The functionals' values are def2-TZVPD single points by PySCF 2.15.1, in SMD water unless another continuum is named, on B3LYP-D4's structures, which a learned potential proposed, and with B3LYP-D4's vibrations. Any CCSD(T) is Psi4 1.11's DLPNO, with MP2's correction to the basis limit and ωB97M-V's solvation. The separate reactants are the cluster alone, and the etchant with its waters, each at 1 mol/L but for water, which is pure. Every method's barrier is along the path whose top is the lowest found by ωB97M-V, though it may start from a minimum beside that path, and every method's highest free energy is on that same path, which needn't be the lowest by the other methods. These calculations missed their check against measurements. ωB97M-V's barriers are 13 kJ/mol (17%) off on average for molecules in water, and order 49 of 53 clearly different pairs rightly, but its differences are about as far off as the measured ones are large. Against films' etch rates it's 27 kJ/mol (30%) off for Si, Ge and their compounds, and 44 (54%) too low for metals' oxides. It orders only 24 of 35 clear pairs of films rightly, and wrongly makes nitride faster than silica in dilute HF, and Ge slower than Si in H₂O₂.", "In our oxidations by peroxides, ωB97M-V is on average 14 kJ/mol (about 12% of the barrier) above CCSD(T) at 100 highest saddles whose O–O is over 1.7 Å, by up to 49, but on average level with it at 292 shorter ones. So a barrier with a long O–O is probably too high, and its choice between two mechanisms with unlike O–O lengths is unreliable.", "The products' complex is the lowest oxidised form that was found, which may lie further steps beyond the last saddle."], "members": [{"member": "SiH₃–SiH₃", "note": "Oxidation in several steps.", "ωB97M-V": 126.9, "PBE0-D3(BJ)": 111.0, "r²SCAN-D4": 84.4, "LC-ωPBE-D3(BJ)": 145.2, "CCSD(T)": 128.4, "ωB97M-V in C-PCM": 133.4}, {"member": "SiH₂(SiH₃)–SiH₃", "note": "Oxidation in several steps. Its record lists a doubt.", "ωB97M-V": 118.6, "PBE0-D3(BJ)": 108.9, "r²SCAN-D4": 85.3, "LC-ωPBE-D3(BJ)": 134.5, "CCSD(T)": 124.4, "ωB97M-V in C-PCM": 125.2}, {"member": "SiH(SiH₃)₂–SiH₃", "note": "Oxidation in several steps.", "ωB97M-V": 134.9, "PBE0-D3(BJ)": 120.0, "r²SCAN-D4": 91.4, "LC-ωPBE-D3(BJ)": 157.3, "ωB97M-V in C-PCM": 144.7}], "agreement": {"margin": 4.0, "all methods": {"on_each_member's_sign": {"agree": 3, "disagree": 0}, "on_each_pair's_order": {"agree": 2, "disagree": 0, "too_close_to_tell": 1}}, "PBE0-D3(BJ) against ωB97M-V": {"on_each_member's_sign": {"agree": 3, "disagree": 0}, "on_each_pair's_order": {"agree": 2, "disagree": 0, "too_close_to_tell": 1}, "mean_difference": -13.5, "mean_absolute_difference_as_percent_of_the_mean_size": 10.6, "mean_absolute_difference_in_changes_between_members_as_percent_of_their_mean_size": 38.0}, "r²SCAN-D4 against ωB97M-V": {"on_each_member's_sign": {"agree": 3, "disagree": 0}, "on_each_pair's_order": {"agree": 2, "disagree": 0, "too_close_to_tell": 1}, "mean_difference": -39.8, "mean_absolute_difference_as_percent_of_the_mean_size": 31.4, "mean_absolute_difference_in_changes_between_members_as_percent_of_their_mean_size": 62.6}, "LC-ωPBE-D3(BJ) against ωB97M-V": {"on_each_member's_sign": {"agree": 3, "disagree": 0}, "on_each_pair's_order": {"agree": 3, "disagree": 0}, "mean_difference": 18.9, "mean_absolute_difference_as_percent_of_the_mean_size": 14.9, "mean_absolute_difference_in_changes_between_members_as_percent_of_their_mean_size": 39.9}, "ωB97M-V in C-PCM against ωB97M-V": {"on_each_member's_sign": {"agree": 3, "disagree": 0}, "on_each_pair's_order": {"agree": 3, "disagree": 0}, "mean_difference": 7.63, "mean_absolute_difference_as_percent_of_the_mean_size": 6.0, "mean_absolute_difference_in_changes_between_members_as_percent_of_their_mean_size": 20.2}, "CCSD(T) against ωB97M-V": {"on_each_member's_sign": {"agree": 2, "disagree": 0}, "on_each_pair's_order": {"agree": 0, "disagree": 0, "too_close_to_tell": 1}, "mean_difference": 3.65, "mean_absolute_difference_as_percent_of_the_mean_size": 3.0, "mean_absolute_difference_in_changes_between_members_as_percent_of_their_mean_size": 51.8}}}, {"quantity": "the path's highest free energy above the separate reactants at 25 °C, in kJ/mol", "methods_and_checks": ["Each cluster is a free molecule, whose name gives the bond that breaks after a dash, or as atoms 1 and 2 of its SMILES, and one step's rate isn't a film's etch rate. The functionals' values are def2-TZVPD single points by PySCF 2.15.1, in SMD water unless another continuum is named, on B3LYP-D4's structures, which a learned potential proposed, and with B3LYP-D4's vibrations. Any CCSD(T) is Psi4 1.11's DLPNO, with MP2's correction to the basis limit and ωB97M-V's solvation. The separate reactants are the cluster alone, and the etchant with its waters, each at 1 mol/L but for water, which is pure. Every method's barrier is along the path whose top is the lowest found by ωB97M-V, though it may start from a minimum beside that path, and every method's highest free energy is on that same path, which needn't be the lowest by the other methods. These calculations missed their check against measurements. ωB97M-V's barriers are 13 kJ/mol (17%) off on average for molecules in water, and order 49 of 53 clearly different pairs rightly, but its differences are about as far off as the measured ones are large. Against films' etch rates it's 27 kJ/mol (30%) off for Si, Ge and their compounds, and 44 (54%) too low for metals' oxides. It orders only 24 of 35 clear pairs of films rightly, and wrongly makes nitride faster than silica in dilute HF, and Ge slower than Si in H₂O₂.", "In our oxidations by peroxides, ωB97M-V is on average 14 kJ/mol (about 12% of the barrier) above CCSD(T) at 100 highest saddles whose O–O is over 1.7 Å, by up to 49, but on average level with it at 292 shorter ones. So a barrier with a long O–O is probably too high, and its choice between two mechanisms with unlike O–O lengths is unreliable.", "The products' complex is the lowest oxidised form that was found, which may lie further steps beyond the last saddle."], "members": [{"member": "SiH₃–SiH₃", "ωB97M-V": 126.9, "PBE0-D3(BJ)": 111.0, "r²SCAN-D4": 84.4, "LC-ωPBE-D3(BJ)": 145.2, "CCSD(T)": 128.4, "ωB97M-V in C-PCM": 133.4}, {"member": "SiH₂(SiH₃)–SiH₃", "ωB97M-V": 118.6, "PBE0-D3(BJ)": 108.9, "r²SCAN-D4": 85.3, "LC-ωPBE-D3(BJ)": 134.5, "CCSD(T)": 124.4, "ωB97M-V in C-PCM": 125.2}, {"member": "SiH(SiH₃)₂–SiH₃", "ωB97M-V": 134.9, "PBE0-D3(BJ)": 120.0, "r²SCAN-D4": 91.4, "LC-ωPBE-D3(BJ)": 157.3, "ωB97M-V in C-PCM": 144.7}], "agreement": {"margin": 4.0, "all methods": {"on_each_member's_sign": {"agree": 3, "disagree": 0}, "on_each_pair's_order": {"agree": 2, "disagree": 0, "too_close_to_tell": 1}}, "PBE0-D3(BJ) against ωB97M-V": {"on_each_member's_sign": {"agree": 3, "disagree": 0}, "on_each_pair's_order": {"agree": 2, "disagree": 0, "too_close_to_tell": 1}, "mean_difference": -13.5, "mean_absolute_difference_as_percent_of_the_mean_size": 10.6, "mean_absolute_difference_in_changes_between_members_as_percent_of_their_mean_size": 38.0}, "r²SCAN-D4 against ωB97M-V": {"on_each_member's_sign": {"agree": 3, "disagree": 0}, "on_each_pair's_order": {"agree": 2, "disagree": 0, "too_close_to_tell": 1}, "mean_difference": -39.8, "mean_absolute_difference_as_percent_of_the_mean_size": 31.4, "mean_absolute_difference_in_changes_between_members_as_percent_of_their_mean_size": 62.6}, "LC-ωPBE-D3(BJ) against ωB97M-V": {"on_each_member's_sign": {"agree": 3, "disagree": 0}, "on_each_pair's_order": {"agree": 3, "disagree": 0}, "mean_difference": 18.9, "mean_absolute_difference_as_percent_of_the_mean_size": 14.9, "mean_absolute_difference_in_changes_between_members_as_percent_of_their_mean_size": 39.9}, "ωB97M-V in C-PCM against ωB97M-V": {"on_each_member's_sign": {"agree": 3, "disagree": 0}, "on_each_pair's_order": {"agree": 3, "disagree": 0}, "mean_difference": 7.63, "mean_absolute_difference_as_percent_of_the_mean_size": 6.0, "mean_absolute_difference_in_changes_between_members_as_percent_of_their_mean_size": 20.2}, "CCSD(T) against ωB97M-V": {"on_each_member's_sign": {"agree": 2, "disagree": 0}, "on_each_pair's_order": {"agree": 0, "disagree": 0, "too_close_to_tell": 1}, "mean_difference": 3.65, "mean_absolute_difference_as_percent_of_the_mean_size": 3.0, "mean_absolute_difference_in_changes_between_members_as_percent_of_their_mean_size": 51.8}}}, {"quantity": "the free energy of the whole reaction with the neutral reagent, between separate molecules with no explicit water at 25 °C, in kJ/mol", "methods_and_checks": ["Each cluster is a free molecule, whose name gives the bond that breaks after a dash, or as atoms 1 and 2 of its SMILES, and one step's rate isn't a film's etch rate. The functionals' values are def2-TZVPD single points by PySCF 2.15.1, in SMD water unless another continuum is named, on B3LYP-D4's structures, which a learned potential proposed, and with B3LYP-D4's vibrations. Any CCSD(T) is Psi4 1.11's DLPNO, with MP2's correction to the basis limit and ωB97M-V's solvation. The separate reactants are the cluster alone, and the etchant with its waters, each at 1 mol/L but for water, which is pure.", "Against eight measured equilibria, ωB97M-V's net reactions are 28 kJ/mol (109%) too favourable for the four in which HF replaces a borate's OH, and 6 (47%) off on average for the rest."], "members": [{"member": "SiH₃–SiH₃", "ωB97M-V": -502.7, "PBE0-D3(BJ)": -475.6, "r²SCAN-D4": -489.2, "LC-ωPBE-D3(BJ)": -490.9, "CCSD(T)": -512.1, "ωB97M-V in C-PCM": -504.9}, {"member": "SiH₂(SiH₃)–SiH₃", "ωB97M-V": -490.0, "PBE0-D3(BJ)": -463.2, "r²SCAN-D4": -476.5, "LC-ωPBE-D3(BJ)": -479.0, "CCSD(T)": -498.5, "ωB97M-V in C-PCM": -492.0}, {"member": "SiH(SiH₃)₂–SiH₃", "ωB97M-V": -477.9, "PBE0-D3(BJ)": -451.6, "r²SCAN-D4": -464.6, "LC-ωPBE-D3(BJ)": -467.2, "CCSD(T)": -485.8, "ωB97M-V in C-PCM": -480.0}], "agreement": {"margin": 4.0, "all methods": {"on_each_member's_sign": {"agree": 3, "disagree": 0}, "on_each_pair's_order": {"agree": 3, "disagree": 0}}, "PBE0-D3(BJ) against ωB97M-V": {"on_each_member's_sign": {"agree": 3, "disagree": 0}, "on_each_pair's_order": {"agree": 3, "disagree": 0}, "mean_difference": 26.7, "mean_absolute_difference_as_percent_of_the_mean_size": 5.5, "mean_absolute_difference_in_changes_between_members_as_percent_of_their_mean_size": 3.2}, "r²SCAN-D4 against ωB97M-V": {"on_each_member's_sign": {"agree": 3, "disagree": 0}, "on_each_pair's_order": {"agree": 3, "disagree": 0}, "mean_difference": 13.4, "mean_absolute_difference_as_percent_of_the_mean_size": 2.7, "mean_absolute_difference_in_changes_between_members_as_percent_of_their_mean_size": 0.8}, "LC-ωPBE-D3(BJ) against ωB97M-V": {"on_each_member's_sign": {"agree": 3, "disagree": 0}, "on_each_pair's_order": {"agree": 3, "disagree": 0}, "mean_difference": 11.2, "mean_absolute_difference_as_percent_of_the_mean_size": 2.3, "mean_absolute_difference_in_changes_between_members_as_percent_of_their_mean_size": 4.4}, "CCSD(T) against ωB97M-V": {"on_each_member's_sign": {"agree": 3, "disagree": 0}, "on_each_pair's_order": {"agree": 3, "disagree": 0}, "mean_difference": -8.6, "mean_absolute_difference_as_percent_of_the_mean_size": 1.8, "mean_absolute_difference_in_changes_between_members_as_percent_of_their_mean_size": 6.0}, "ωB97M-V in C-PCM against ωB97M-V": {"on_each_member's_sign": {"agree": 3, "disagree": 0}, "on_each_pair's_order": {"agree": 3, "disagree": 0}, "mean_difference": -2.1, "mean_absolute_difference_as_percent_of_the_mean_size": 0.4, "mean_absolute_difference_in_changes_between_members_as_percent_of_their_mean_size": 0.8}}}]}